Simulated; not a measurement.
{"formula": "Ag2CuF4", "space_group": "C2/m", "property": "phonon spectrum", "method": {"name": "harmonic phonons by finite displacements in r²SCAN", "program": "Our DFT code for the forces and phonopy 4.13 for the interpolation, with our own scripts for the force constants and sums", "known_error": "In our tests of r²SCAN, 11 of 136 crystals with a measured structure had an imaginary mode, and in 7 crystals whose lowest mode was at 20i to 73i cm⁻¹, VASP's lay within 9 cm⁻¹ of it."}, "notes": ["The force constants are from frozen waves at 6 distinct wavevectors, on a superlattice that is at least 7 Å across.", "The LO–TO splitting is from Born charges and ε∞ found by perturbation theory in our DFT code with PBEsol+U, on the crystal as relaxed in PBEsol+U, with a U of 7 eV on Cu, so the longitudinal modes and the highest frequency are less sure than the rest.", "The optical frequencies at Γ are without the shift of the longitudinal modes.", "The zone's boundary is listed only where a wave doubles the cell.", "The dispersion's lines are in the reciprocal axes of the conventional cell, and run from Γ up to the wave that doubles the primitive cell. A point with * is interpolated, which is least sure for the lowest branches, and can make a real mode imaginary. At ζ = 0 the longitudinal modes have their shift for that direction. On a superlattice under 10 Å across, a low mode with * can be off by half or more, as one was in our test of HfVGe.", "A negative frequency is an imaginary one.", "Wavevectors q are in the reciprocal axes of the conventional cell.", "The remaining notes are on the crystal's structure and ground state.", "r²SCAN can choose the wrong magnetic order, or give one to a crystal that really has none."], "caution": "Some of these results are doubtful; see the notes after them.", "structure": {"cell": {"a": 9.902, "b": 4.821, "c": 3.774, "beta": 91.84}, "sites": [["Ag", "4i", 0.3369, 0, 0.5147], ["Cu", "2a", 0, 0, 0], ["F", "2b", 0, 0.5, 0], ["F", "2c", 0, 0, 0.5], ["F", "4i", 0.1888, 0, 0.0199]], "relaxed_in": "r²SCAN", "starting_structure": "a calculated one from the Alexandria database"}, "values": {"has_imaginary_modes": true, "most_imaginary_frequency_cm-1": -79, "most_imaginary_at": "q = (1/2, 1/2, 1/2)", "highest_frequency_cm-1": 621, "optical_frequencies_at_gamma_cm-1": [19, 56, 71, 73, 76, 101, 108, 124, 143, 201, 205, 207, 218, 245, 270, 446, 499, 594], "highest_longitudinal_frequency_at_gamma_cm-1": 621, "frequencies_at_zone_boundary_cm-1": {"q = (1/2, 1/2, 1/2)": [-79, -29, 37, 60, 76, 88, 90, 110, 118, 141, 162, 172, 177, 200, 254, 254, 289, 335, 379, 501, 543], "q = (1, 0, 1/2)": [-45, 20, 31, 44, 57, 76, 85, 102, 111, 129, 155, 158, 178, 233, 241, 248, 310, 337, 369, 508, 545], "q = (0, 0, 1/2)": [-44, -29, 28, 39, 66, 75, 86, 97, 103, 124, 144, 187, 188, 212, 247, 272, 278, 356, 383, 494, 544], "q = (1, 0, 0)": [-40, 25, 31, 46, 52, 68, 71, 75, 106, 111, 115, 152, 171, 208, 221, 247, 251, 273, 452, 535, 594], "q = (1/2, 1/2, 0)": [22, 37, 46, 51, 57, 91, 96, 102, 107, 127, 137, 140, 189, 218, 222, 234, 250, 258, 447, 515, 594]}, "dispersion_cm-1": {"(ζ, 0, 0)": {"ζ = 0": [0, 0, 0, 19, 56, 71, 73, 76, 108, 124, 124, 143, 205, 207, 210, 218, 258, 281, 446, 539, 594], "ζ = 1/4*": [5, 10, 12, 33, 46, 69, 76, 89, 104, 120, 123, 138, 194, 200, 221, 228, 257, 279, 448, 538, 594], "ζ = 1/2*": [-24, 13, 25, 34, 64, 66, 76, 88, 102, 115, 120, 134, 181, 198, 233, 240, 251, 274, 451, 537, 594], "ζ = 3/4*": [-36, 24, 28, 37, 60, 75, 76, 79, 91, 116, 120, 144, 173, 202, 231, 247, 248, 272, 452, 536, 594], "ζ = 1": [-40, 25, 31, 46, 52, 68, 71, 75, 106, 111, 115, 152, 171, 208, 221, 247, 251, 273, 452, 535, 594]}, "(0, ζ, 0)": {"ζ = 0": [0, 0, 0, 56, 59, 73, 76, 93, 101, 108, 143, 201, 205, 207, 218, 230, 245, 270, 446, 499, 594], "ζ = 1/4*": [15, 29, 43, 59, 65, 69, 79, 91, 108, 116, 141, 190, 200, 208, 216, 233, 242, 269, 447, 503, 594], "ζ = 1/2*": [23, 41, 51, 52, 58, 66, 86, 108, 110, 132, 134, 161, 184, 213, 226, 234, 239, 267, 448, 513, 594], "ζ = 3/4*": [14, 30, 37, 57, 61, 67, 76, 88, 101, 117, 138, 153, 169, 214, 219, 245, 246, 267, 450, 527, 594], "ζ = 1": [-40, 25, 31, 46, 52, 68, 71, 75, 106, 111, 115, 152, 171, 208, 221, 247, 251, 273, 452, 535, 594]}, "(0, 0, ζ)": {"ζ = 0": [0, 0, 0, 19, 56, 71, 73, 76, 106, 108, 124, 151, 201, 205, 207, 218, 245, 327, 446, 500, 622], "ζ = 1/8*": [11, 20, 21, 45, 63, 65, 76, 87, 105, 124, 124, 158, 200, 202, 206, 217, 253, 327, 440, 499, 613], "ζ = 1/4*": [14, 21, 32, 44, 51, 76, 79, 97, 111, 124, 144, 182, 195, 202, 215, 225, 265, 328, 423, 497, 589], "ζ = 3/8*": [-31, -16, 26, 40, 67, 72, 75, 97, 120, 124, 138, 187, 189, 213, 233, 261, 272, 338, 401, 495, 559], "ζ = 1/2": [-44, -29, 28, 39, 66, 75, 86, 97, 103, 124, 144, 187, 188, 212, 247, 272, 278, 356, 383, 494, 544]}}, "density_of_states": {"bin_width_cm-1": 40, "percent_of_modes": [8, 17, 13, 11, 11, 9, 8, 4, 1, 1, 2, 1, 4, 2, 3, 0], "percent_imaginary": 4.0}, "mean_frequency_cm-1": null, "zero_point_energy_meV_per_atom": null, "vibrational_entropy_J_per_K_mol_atoms": null, "isochoric_heat_capacity_J_per_K_mol_atoms": null}, "ground_state": {"method": "r²SCAN", "program": "our DFT code", "energy_above_hull_meV_per_atom": 35, "magnetic_order": "antiferromagnetic"}, "notes_on_the_results": {"notes": ["There are imaginary modes at 4 of the 6 wavevectors that were calculated. The lowest calculated mode is 79i cm⁻¹ at q = (1/2, 1/2, 1/2). It has 95% of its kinetic energy on F, and moves the atoms mostly along b. F moves furthest. So the crystal would distort at 0 K, unless zero-point motion prevents it. Heat can make such a structure stable, which harmonic phonons can't show.", "The sums over the modes don't count as values, since they need every mode to be real. With every imaginary mode, which is 4.0% of all, taken as a real one of the same size, the sums over the zone give a mean frequency of 189 cm⁻¹, a zero-point energy of 35.1 meV per atom, and at 298 K an entropy of 37.2 and a heat capacity of 22.6 J/(K·mol of atoms). The lowest gap in the spectrum runs from 356 to 369 cm⁻¹.", "The forces are those of its calculated antiferromagnetic order at 0 K.", "The remaining notes are on the crystal's structure and ground state.", "The crystal's relaxation began in space group I4/mmm with 7 atoms in the primitive cell, and didn't keep that symmetry.", "The crystal lies 35 meV per atom above another structure of this formula, one from our own calculations in space group P2_1/c.", "Against the structure on which the magnetic orders were first compared, the lowest one's relaxation strains the crystal by up to 28.2% and shifts atoms by up to 0.77 Å.", "Without a U, the gap in r²SCAN of a compound with moments on an open d shell can be several times too narrow."]}, "run_times": {"this_property": ["Our DFT code, r²SCAN single point, 71 runs (spin-polarised): from 8 s (14 atoms, 128 k-points) to 62 s (28 atoms, 64 k-points) on 16 vCPUs, summing to 30 min.", "Our DFT code, PBEsol+U single point, 4 runs (14 atoms, spin-polarised): from 8 s (30 k-points, light settings) to 32 s (64 k-points) on 4 vCPUs (Intel Xeon), summing to 83 s.", "Our DFT code, PBEsol+U single point, 2 runs (14 atoms, 240 k-points, spin-polarised): 25 s each on 16 vCPUs (Intel Xeon).", "Our DFT code, PBEsol+U search for the lowest filling of the orbitals, 2 runs (14 atoms, 18 k-points, spin-polarised, light settings): 16 to 17 s each on 4 vCPUs (Intel Xeon).", "Our DFT code, PBEsol+U relaxation (14 atoms, 96 k-points, spin-polarised, 7 steps): 12 s on 16 vCPUs (AMD EPYC).", "Our DFT code, PBEsol+U single point with band energies, 2 runs (14 atoms, 240 k-points, spin-polarised): 10 s (bands at 22 k-points) and 18 s (bands at 199 k-points) on 16 vCPUs (AMD EPYC).", "Our DFT code, PBEsol+U DFPT permittivity and Born charges with their ground state (14 atoms, 240 k-points, further k-points of its own for the field's response, spin-polarised): 3.4 min on 16 vCPUs (Intel Xeon).", "phonopy, phonon spectrum and thermal properties from given force constants (7 atoms): 4 s on 4 vCPUs (AMD EPYC).", "phonopy, phonon density of states from given force constants (7 atoms): 3 s on 4 vCPUs (AMD EPYC).", "phonopy, phonon dispersion from given force constants (7 atoms): 2 s on 4 vCPUs (AMD EPYC).", "Together these used 9.4 vCPU-hours."]}}